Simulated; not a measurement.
{"formula": "Zr2Se", "space_group": "P6_3/mmc", "property": "electric field gradients and quadrupole couplings", "method": {"name": "r²SCAN", "program": "dft", "known_error": "In our tests on 74 crystals, 83 quadrupole couplings of various elements lay typically 10% from the measured ones, and within 25% four times in five, though small ones can be far off."}, "notes": ["The gradients are for atoms at rest. Vzz is the tensor's principal value of largest size. A coupling is the size of eQVzz/h, for the isotope's tabulated quadrupole moment Q (Stone, IAEA, INDC(NDS)-0833, 2021)."], "caution": "Some of these results are doubtful; see the notes after them.", "values": {"sites": {"Zr": {"Vzz_1e21_V_per_m2": 0.23, "asymmetry": 0.0, "Vzz_axis": "along c", "isotope": "91Zr", "quadrupole_coupling_size_MHz": 0.974, "highest_NQR_line_MHz": 0.292}, "Se": {"Vzz_1e21_V_per_m2": 4.26, "asymmetry": 0.0}}}, "structure": {"cell": {"a": 3.511, "c": 12.332}, "sites": [["Zr", "4f", "1/3", "2/3", 0.0963], ["Se", "2b", 0, 0, 0.25]], "relaxed_in": "r²SCAN", "starting_structure": "a calculated one from the Alexandria database"}, "ground_state": {"method": "r²SCAN", "program": "dft", "energy_above_hull_meV_per_atom": 41, "magnetic_order": "none"}, "notes_on_the_results": {"notes": ["At Se, a coarser mesh of k-points may change the gradient by up to a quarter, or by 0.04 × 10²¹ V/m² where it is small.", "The remaining notes are on the crystal's structure and ground state.", "The crystal lies 41 meV per atom above another structure of this formula, a measured one (COD 2107069) in space group Pnnm."]}, "run_times": {"this_property": ["r²SCAN single point with electric field gradients (6 atoms, 3,703 k-points): 7 s on 16 vCPUs (AMD EPYC).", "r²SCAN single point with electric field gradients (6 atoms, 1,944 k-points): 19 s on 4 vCPUs (AMD EPYC).", "Together these used 3.1 vCPU-minutes."]}}